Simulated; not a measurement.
{"formula": "Ba5Cr3O12F", "space_group": "P6_3", "property": "band gap and magnetic moments under pressure", "method": {"name": "r²SCAN+U (U = 1 eV on Cr), from cells of slightly less and more volume with the shape and atoms relaxed, at 0 K", "program": "dft", "known_error": "In our tests of r²SCAN on nine mostly stiff crystals without moments, the gap's dE/d ln V was on average 1.0 eV from the measured one and its dE/dP 7 meV per GPa, though a soft crystal's error per GPa can be many times that, and those tests say nothing of a magnet's slopes."}, "notes": ["The remaining notes are on the crystal's structure and ground state.", "r²SCAN+U can choose the wrong magnetic order, or give one to a crystal that really has none.", "With a U, an order of the d orbitals can distort a crystal far more than it really does."], "caution": "Some of these results are doubtful; see the notes after them.", "values": {"gap_slope_with_pressure_meV_per_GPa": 0.9, "gap_slope_with_log_volume_eV": -0.06, "least_direct_gap_slope_with_log_volume_eV": -0.08, "log_moment_slope_with_log_volume": 0.13, "hydrostatic_bulk_modulus_GPa": 63.7}, "structure": {"cell": {"a": 10.4, "c": 7.867}, "sites": [["Ba", "2b", "1/3", "2/3", 0], ["Ba", "2b", "1/3", "2/3", 0.5002], ["Ba", "6c", 0.0153, 0.2554, 0.253], ["Cr", "6c", 0.0334, 0.4018, 0.7539], ["O", "6c", 0.085, 0.34, 0.5815], ["O", "6c", 0.0969, 0.3564, 0.929], ["O", "6c", 0.1259, 0.5907, 0.7496], ["O", "6c", 0.1547, 0.6758, 0.2527], ["F", "2a", 0, 0, 0.2779]], "relaxed_in": "r²SCAN+U (U = 1 eV on Cr)", "starting_structure": "a calculated one from the Materials Project"}, "ground_state": {"method": "r²SCAN+U", "program": "dft", "energy_above_hull_meV_per_atom": 0, "band_gap_eV": 0.64, "magnetic_order": "ferromagnetic", "kind_of_order_is_decided_in_this_method": false}, "notes_on_the_results": {"notes": ["With 2% less and more volume (steps of 0.02 in ln V), and the shape and atoms relaxed, in the same magnetic order, the pressure changes by +1.31 and −1.23 GPa, which is a bulk modulus of 63.7 GPa. Each 1% of volume changes a by 0.35% and c by 0.29%.", "The r²SCAN+U gap changes by +1 meV when squeezed and by −1 meV when stretched, so dE/d ln V is −0.06 eV and dE/dP is 0.9 meV per GPa.", "The least direct gap changes by +3 meV when squeezed and by 0 meV when stretched, so its dE/d ln V is −0.08 eV and its dE/dP is 1.2 meV per GPa. The two sides differ, so that slope is rough.", "The integral of the spin density's size, which is 0.18 μB per atom, changes by −0.26% when squeezed and by +0.26% when stretched, so d ln m/d ln V is 0.13. The net moment doesn't change.", "A slope of under 1 eV in the volume is within the method's error, so even its sign is unsure.", "The remaining notes are on the crystal's structure and ground state.", "The crystal's relaxation began in space group P6_3/m with 42 atoms in the primitive cell, and didn't keep that symmetry.", "The magnetic order is undecided, since the lowest states are too close to rank with confidence.", "In our tests on oxides of tetravalent or pentavalent Cr, so narrow a gap in r²SCAN with a U was typically a quarter of HSE06's. So it may be several times too narrow, though the only one that we could set against measurement was too wide."]}, "run_times": {"this_property": ["r²SCAN+U relaxation in a fixed cell, 5 runs (42 atoms, 80 k-points, spin-polarised): from 97 s (4 steps) to 2.9 min (6 steps) on 16 vCPUs (AMD EPYC), summing to 11 min.", "r²SCAN+U single point with band energies, 3 runs (42 atoms, 80 k-points, bands at 26 k-points, spin-polarised): 76 to 88 s each on 16 vCPUs (AMD EPYC), summing to 4.0 min.", "Together these used 4.1 vCPU-hours."]}}